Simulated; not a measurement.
{"stack_from_the_bottom_up": "Re(0001) | W(110)", "subject": "The electrical resistance and the adhesion of a clean, sharp join of two conductors, as at the floor of a via in a chip's wiring.", "series": ["Sharp joins with Re(0001) (what changes is the other conductor, and with it the match of the lattices)", "Sharp joins with W(110) (what changes is the other conductor, and with it the match of the lattices)"], "method": {"structure": "Plane-wave PAW r²SCAN in our DFT code, at 0 K, with a smooth cutoff centred on 450 eV and no spin–orbit coupling. The slab has 144 atoms and 99 Å², with vacuum beyond it and a dipole correction. Its crystals share one plane lattice, at which each bulk was relaxed along the normal. Each lead's outer planes keep that bulk's spacing, and the upper ones move as one block. The rest was relaxed with 10 k-points in the plane and 0.2 eV of Gaussian smearing, without spin.", "search": "The learned potentials PET-MAD-XS and PET-MAD proposed forms, in 360 relaxations and short anneals. Those varied each crystal's translation and twin, and the number of each lead's atoms at its face (by whole formula units), which come from or go to its bulk. 2 of 2 independent searches ended within 0.01 J/m² of PET-MAD's lowest. r²SCAN relaxed 5 forms, and the lowest that kept both leads' crystals whole is given, whose start PET-MAD had put 0.13 J/m² over its own. The faces, their terminations and orientation, and the repeat were chosen, and not searched. The interfaces were kept sharp, so mixing and reaction weren't tried.", "resistance": "Landauer transmission at zero bias between two semi-infinite perfect crystals, from plane-wave PAW DFT in our DFT code, in r²SCAN, PBEsol, LAK (the meta-GGA of Lebeda, Aschebrock and Kümmel) and PBEsol+SOC (with spin–orbit coupling), all on one structure. The junction's potential comes from a slab of 289 atoms, with about 15 Å or more of each crystal, k-points that span 38 Å or more, a Gaussian smearing of 0.1 eV and no search for lower electronic states. Each crystal's potential comes from a bulk run of its own. The plane waves fade out smoothly around 420 eV in r²SCAN, 330 eV in PBEsol, 570 eV in LAK and 330 eV in PBEsol+SOC. The conductance per area, G, is averaged over the electrons' energies at 300 K, with the atoms at rest, and is summed over 50 inequivalent k-points in r²SCAN, on a fixed mesh of 12×8. With G₁ and G₂ the perfect crystals' ballistic conductances, the specific resistance is 1/G − (1/G₁ + 1/G₂)/2, a formula that takes the arriving electrons' directions to be randomised. 1 fΩ m² is 10⁻¹⁵ Ω m².", "adhesion": "The work of adhesion parts two materials. A bare lead is left with a perfect, pure face, for which any atoms come from or go to its bulk. Each half keeps the stack's plane lattice, and was shaken and relaxed by r²SCAN, with no search for reconstructions. The energies are single points with 18 k-points and 0.15 eV of smearing, extrapolated to none, each with a search for lower electronic states, which tries other magnetic orders in r²SCAN only. PBEsol and RPBE use r²SCAN's structures, scaled evenly to their own mean volume of the two leads."}, "checks_and_errors": {"resistance": "This method missed its lab check. On sharp joins of 27 pairs of elemental metals, the main method differed from the resistances measured in cold, mostly sputtered multilayers by a factor of 1.8 on average, with 16 too high, and several off by over threefold. A magnet counted by a quarter of the sum of its two spins' resistances. Without the 4 pairs that mix most in those samples the mean factor was 1.6. Where two pairs' measurements differ by over 75%, it ordered them rightly 83% of the time. Through a layer of h-BN it was many orders of magnitude under the one measurement, whose transferred sheet may not have been in clean contact. We found no usable measurement for a conducting liner, a residue or a compound's join. As a second code, SIESTA with TBtrans repeated 88 of our smaller junctions in PBEsol, on the same structures and by the same formula. Of those, 53 had a liner or residue, and 81 were drawn at random. It gave no result on 2 more. It hadn't finished 2 more. Our DFT code's whole resistance differed from SIESTA's by a median 1.9%, and by at most 17%.", "adhesion": "Works of adhesion missed our lab check, on 12 similar pairs, nearly all with Cu. Clean cells at 0 K differed from the measurements, most of which were made hot, by 99% of their size on average (10 too high).", "our_tests_of_these_stacks": "In 12 stacks, longer leads with refined k-points moved the resistance by under 4%, but by 9% through graphene. In eight, denser k-points moved the work by under 1%. Relaxing 4 Å more of each lead moved the work by up to 3%, and the resistance by up to 4% in six joins and by 5, 9 and 21% through three crystalline films. In 12 joins drawn at random, a search of twice the effort from another seed found a form over 0.01 J/m² lower once, by 0.02 J/m². Another orientation can change both values far more.", "limits": "A real join is often rough, mixed or contaminated. A small repeat has no widely spaced misfit dislocations, and fixes the crystals' orientation and strain."}, "layers_in_r²SCAN": {"lower Re": {"crystal": "hcp", "surface_cells": 15, "principal_strains_in_the_plane_percent": [0.7, -0.4], "strain_along_the_normal_percent": -0.1}, "upper W": {"crystal": "bcc", "surface_cells": 14, "principal_strains_in_the_plane_percent": [0.4, -0.7], "strain_along_the_normal_percent": 0.1, "least_angle_between_its_closest_rows_and_those_of_the_crystal_below_deg": 11}, "atoms_added_to_the_lower_and_the_upper_lead's_perfect_face": [-1, 0]}, "resistance": {"by_method": {"r²SCAN": {"specific_resistance_fOhm_m2": 1.21, "conductance_per_fOhm_m2": 0.464, "perfect_crystal's_ballistic_conductance_per_fOhm_m2": {"lower Re": 1.51, "upper W": 0.808}, "percent_of_channels_reflected": {"lower Re": 69.3, "upper W": 42.6}, "percent_that_must_reflect_for_want_of_a_channel_at_the_same_wavevector_of_this_cell": {"lower Re": 46.0, "upper W": 0.0}, "change_in_the_resistance_on_every_other_k_point_percent": 1.4}, "PBEsol": {"specific_resistance_fOhm_m2": 1.11, "conductance_per_fOhm_m2": 0.5015, "perfect_crystal's_ballistic_conductance_per_fOhm_m2": {"lower Re": 1.54, "upper W": 0.888}, "percent_of_channels_reflected": {"lower Re": 67.4, "upper W": 43.5}, "percent_that_must_reflect_for_want_of_a_channel_at_the_same_wavevector_of_this_cell": {"lower Re": 42.0, "upper W": 0.0}, "change_in_the_resistance_on_every_other_k_point_percent": 0.2}, "LAK": {"specific_resistance_fOhm_m2": 1.37, "conductance_per_fOhm_m2": 0.4119, "perfect_crystal's_ballistic_conductance_per_fOhm_m2": {"lower Re": 1.45, "upper W": 0.704}, "percent_of_channels_reflected": {"lower Re": 71.5, "upper W": 41.5}, "percent_that_must_reflect_for_want_of_a_channel_at_the_same_wavevector_of_this_cell": {"lower Re": 51.0, "upper W": 0.0}, "change_in_the_resistance_on_every_other_k_point_percent": 1.1}, "PBEsol+SOC": {"specific_resistance_fOhm_m2": 1.54, "conductance_per_fOhm_m2": 0.3741, "perfect_crystal's_ballistic_conductance_per_fOhm_m2": {"lower Re": 1.05, "upper W": 0.754}, "percent_of_channels_reflected": {"lower Re": 64.5, "upper W": 50.4}, "percent_that_must_reflect_for_want_of_a_channel_at_the_same_wavevector_of_this_cell": {"lower Re": 29.0, "upper W": 1.0}, "change_in_the_resistance_on_every_other_k_point_percent": -0.5}}, "range_across_methods_as_percent_of_their_mean": 33.0, "what_it_adds_to_a_via_of_10_by_10_nm_in_r²SCAN_ohm": 12.1, "specific_resistance_if_the_join_scattered_every_electron_at_random_from_r²SCAN's_leads_fOhm_m2": 0.95}, "adhesion": {"lower Re | upper W": {"work_of_adhesion_J_m2": {"r²SCAN": 5.28, "PBEsol": 5.41, "RPBE": 4.52}, "work_functions_of_the_parted_faces_in_r²SCAN_eV": {"lower half": 5.01, "upper half": 4.86}}}, "other_low_forms": [{"r²SCAN_energy_over_the_given_form_J_m2": 0.038, "atoms_added_to_the_lower_and_the_upper_lead's_perfect_face": [0, 0], "r²SCAN_specific_resistance_fOhm_m2": 1.1, "doubts": ["Some of these results are doubtful; see the notes after them."], "notes_on_the_results": {"doubts": ["In r²SCAN: a crystal's potential in the slab strays from its bulk's by over 0.15 eV somewhere, so the slab may be too short."]}}], "with_copper_for_comparison": {"Re(0001) | Cu(111)": {"specific_resistance_fOhm_m2": {"r²SCAN": 1.43, "PBEsol": 1.38, "LAK": 1.62, "PBEsol+SOC": 1.69}, "work_of_adhesion_J_m2": {"r²SCAN": 3.27, "PBEsol": 3.54, "RPBE": 2.57}}, "Cu(111) | W(110)": {"specific_resistance_fOhm_m2": {"r²SCAN": 3.02, "PBEsol": 2.52, "LAK": 4.1, "PBEsol+SOC": 2.96}, "work_of_adhesion_J_m2": {"r²SCAN": 3.84, "PBEsol": 4.06, "RPBE": 3.1}}}, "bonds_and_charges_in_r²SCAN": {"lower Re | upper W": {"spacing_of_the_two_first_layers_A": 2.19, "their_ranges_of_heights_A": [0.11, 0.15], "pairs_of_the_two_materials": {"Re-W": {"shortest_A": 2.6, "within_3.48_A": {"per_nm2": 56.5, "mean_A": 2.92}}}, "atoms_at_the_interface": {"lower Re": {"Re": {"atoms": 14, "mean_bader_charge_e": -0.19}}, "upper W": {"W": {"atoms": 14, "mean_bader_charge_e": 0.18}}}}, "the leads' deeper relaxed planes": {"lower Re": {"Re": {"atoms": 30, "mean_bader_charge_e": 0.01}}, "upper W": {"W": {"atoms": 28, "mean_bader_charge_e": 0.01}}}, "net_bader_charge_e_per_nm2": {"lower Re": -2.7, "upper W": 2.7}}, "notes": ["In r²SCAN, PBEsol, LAK and PBEsol+SOC: a crystal's potential in the slab strays from its bulk's by over 0.15 eV somewhere, so the slab may be too short."], "structure": {"about": "The relaxed slab. Its first 30 atoms and its next 28 are perfect crystal, which the lower and the upper lead continue.", "cell_A": [[8.254, 0.0, 0.0], [1.4519, 12.0092, 0.0], [0.0, 0.0, 34.0]], "atoms_A": [["Re", -0.003, 0.003, 8.729], ["Re", 6.891, 2.405, 8.729], ["Re", 5.531, 4.807, 8.729], ["Re", 4.17, 7.209, 8.729], ["Re", 2.81, 9.611, 8.729], ["Re", 2.749, 0.003, 8.729], ["Re", 1.388, 2.405, 8.729], ["Re", 8.282, 4.807, 8.729], ["Re", 6.922, 7.209, 8.729], ["Re", 5.561, 9.611, 8.729], ["Re", 5.5, 0.003, 8.729], ["Re", 4.14, 2.405, 8.729], ["Re", 2.779, 4.807, 8.729], ["Re", 1.419, 7.209, 8.729], ["Re", 8.312, 9.611, 8.729], ["Re", 2.825, 11.205, 6.5], ["Re", 8.267, 1.598, 6.5], ["Re", 6.906, 4.0, 6.5], ["Re", 5.546, 6.402, 6.5], ["Re", 4.186, 8.804, 6.5], ["Re", 5.576, 11.205, 6.5], ["Re", 2.764, 1.598, 6.5], ["Re", 1.404, 4.0, 6.5], ["Re", 8.297, 6.402, 6.5], ["Re", 6.937, 8.804, 6.5], ["Re", 8.328, 11.205, 6.5], ["Re", 5.515, 1.598, 6.5], ["Re", 4.155, 4.0, 6.5], ["Re", 2.795, 6.402, 6.5], ["Re", 1.434, 8.804, 6.5], ["W", 0.636, 3.174, 24.379], ["W", 1.537, 5.747, 24.379], ["W", 2.438, 8.32, 24.379], ["W", 3.338, 10.894, 24.379], ["W", 2.787, 1.458, 24.379], ["W", 3.688, 4.031, 24.379], ["W", 4.588, 6.605, 24.379], ["W", 5.489, 9.178, 24.379], ["W", 6.39, 11.752, 24.379], ["W", 5.839, 2.316, 24.379], ["W", 6.739, 4.889, 24.379], ["W", 7.64, 7.463, 24.379], ["W", 8.541, 10.036, 24.379], ["W", 7.989, 0.6, 24.379], ["W", 7.364, 2.745, 26.622], ["W", 8.265, 5.318, 26.622], ["W", 9.166, 7.892, 26.622], ["W", 1.812, 10.465, 26.622], ["W", 1.261, 1.029, 26.622], ["W", 2.162, 3.603, 26.622], ["W", 3.063, 6.176, 26.622], ["W", 3.963, 8.749, 26.622], ["W", 4.864, 11.323, 26.622], ["W", 4.313, 1.887, 26.622], ["W", 5.214, 4.46, 26.622], ["W", 6.114, 7.034, 26.622], ["W", 7.015, 9.607, 26.622], ["W", 6.464, 0.171, 26.622], ["Re", 1.544, 11.897, 13.124], ["Re", 6.991, 2.429, 13.215], ["Re", 5.427, 4.83, 13.176], ["Re", 4.061, 7.317, 13.145], ["Re", 2.821, 9.604, 13.228], ["Re", 2.836, 0.024, 13.204], ["Re", 1.43, 2.329, 13.158], ["Re", 8.278, 4.84, 13.205], ["Re", 6.771, 7.192, 13.244], ["Re", 5.611, 9.703, 13.031], ["Re", 5.667, 0.053, 13.203], ["Re", 4.147, 2.415, 13.189], ["Re", 2.721, 4.842, 13.172], ["Re", 1.37, 7.193, 13.245], ["Re", 8.268, 9.486, 13.058], ["Re", 2.865, 11.198, 10.982], ["Re", 8.265, 1.564, 10.996], ["Re", 6.891, 4.002, 11.027], ["Re", 5.522, 6.401, 11.003], ["Re", 4.203, 8.815, 10.966], ["Re", 5.619, 11.24, 10.964], ["Re", 2.775, 1.594, 10.984], ["Re", 1.39, 3.97, 11.014], ["Re", 8.274, 6.396, 11.026], ["Re", 6.926, 8.777, 10.941], ["Re", 8.33, 11.188, 10.959], ["Re", 5.528, 1.622, 11.024], ["Re", 4.137, 4.0, 10.995], ["Re", 2.772, 6.388, 10.991], ["Re", 1.456, 8.802, 11.004], ["W", 5.229, 4.421, 17.647], ["W", 6.147, 7.03, 17.585], ["W", 7.014, 9.61, 17.536], ["W", 6.433, 0.169, 17.563], ["W", 7.352, 2.779, 17.628], ["W", 8.27, 5.358, 17.651], ["W", 9.196, 7.913, 17.671], ["W", 1.82, 10.475, 17.67], ["W", 1.244, 1.04, 17.652], ["W", 2.17, 3.604, 17.656], ["W", 3.089, 6.168, 17.654], ["W", 3.955, 8.741, 17.689], ["W", 4.823, 11.306, 17.668], ["W", 4.298, 1.85, 17.663], ["W", 3.693, 4.028, 19.897], ["W", 4.604, 6.599, 19.882], ["W", 5.502, 9.17, 19.875], ["W", 6.389, 11.739, 19.874], ["W", 5.835, 2.305, 19.885], ["W", 6.744, 4.894, 19.89], ["W", 7.642, 7.473, 19.882], ["W", 8.53, 10.047, 19.876], ["W", 7.975, 0.607, 19.875], ["W", 0.629, 3.178, 19.889], ["W", 1.542, 5.745, 19.894], ["W", 2.44, 8.319, 19.908], ["W", 3.331, 10.897, 19.905], ["W", 2.781, 1.46, 19.899], ["W", 2.162, 3.603, 22.135], ["W", 3.065, 6.176, 22.133], ["W", 3.966, 8.748, 22.132], ["W", 4.865, 11.32, 22.127], ["W", 4.312, 1.883, 22.13], ["W", 5.216, 4.459, 22.131], ["W", 6.117, 7.035, 22.129], ["W", 7.015, 9.608, 22.125], ["W", 6.462, 0.171, 22.126], ["W", 7.363, 2.745, 22.13], ["W", 8.267, 5.321, 22.131], ["W", 9.165, 7.895, 22.128], ["W", 1.808, 10.468, 22.13], ["W", 1.257, 1.031, 22.133], ["Re", 6.811, 4.874, 15.43], ["Re", 7.892, 7.679, 15.435], ["Re", 8.81, 10.245, 15.387], ["Re", 8.003, 0.849, 15.462], ["Re", 0.676, 3.261, 15.477], ["Re", 1.524, 5.73, 15.494], ["Re", 2.526, 8.238, 15.49], ["Re", 3.235, 10.971, 15.452], ["Re", 2.793, 1.494, 15.471], ["Re", 3.727, 4.008, 15.492], ["Re", 4.674, 6.42, 15.459], ["Re", 5.217, 9.002, 15.427], ["Re", 6.113, 11.541, 15.429], ["Re", 5.675, 2.245, 15.423]]}, "run_times": ["r²SCAN relaxation of a bulk crystal, in our DFT code (2 atoms): 6 s on 16 vCPUs (AMD EPYC).", "r²SCAN relaxation of a bulk crystal, in our DFT code (1 atoms): 5 s on 8 vCPUs (AMD EPYC).", "r²SCAN relaxation of the bulk crystals on their common plane lattice, in our DFT code (2 atoms): 42 s on 16 vCPUs (Intel Xeon).", "search for the stack's forms with the learned potentials PET-MAD-XS and PET-MAD, 2 runs (145 atoms): 609 to 756 s each on 16 vCPUs (Intel Xeon).", "r²SCAN relaxation of the stack, in our DFT code, 5 runs (144 to 145 atoms): 32 to 37 s each on one H100.", "r²SCAN single point of a strained bulk crystal, in our DFT code, 2 runs (1 to 2 atoms): 42 to 96 s each on 16 vCPUs (AMD EPYC).", "r²SCAN single point, in our DFT code, 2 runs (144 to 145 atoms): 81 to 83 s each on one H100.", "r²SCAN relaxation of one of the parted halves, in our DFT code, 2 runs (70 to 75 atoms): 117 to 126 s each on 16 vCPUs (AMD EPYC).", "r²SCAN single point, in our DFT code, 2 runs (70 to 75 atoms): 1,736 to 1,828 s each on 16 vCPUs (Intel Xeon).", "PBEsol relaxation of a bulk crystal, in our DFT code (2 atoms): 7 s on 16 vCPUs (AMD EPYC).", "PBEsol relaxation of a bulk crystal, in our DFT code (1 atoms): 4 s on 8 vCPUs (AMD EPYC).", "PBEsol single point, in our DFT code, 2 runs (70 to 75 atoms): 432 to 536 s each on 16 vCPUs (AMD EPYC, Intel Xeon).", "RPBE relaxation of a bulk crystal, in our DFT code (2 atoms): 9 s on 16 vCPUs (Intel Xeon).", "RPBE relaxation of a bulk crystal, in our DFT code (1 atoms): 5 s on 8 vCPUs (AMD EPYC).", "RPBE single point, in our DFT code, 2 runs (70 to 75 atoms): 514 to 629 s each on 16 vCPUs (AMD EPYC, Intel Xeon).", "PBEsol single point, in our DFT code (144 atoms): 39 s on one H100.", "RPBE single point, in our DFT code (144 atoms): 46 s on one H100.", "PBEsol single point of a strained bulk crystal, in our DFT code (2 atoms): 32 s on 16 vCPUs (Intel Xeon).", "RPBE single point of a strained bulk crystal, in our DFT code (2 atoms): 40 s on 16 vCPUs (AMD EPYC).", "r²SCAN transmission in our DFT code, 2 runs (289 to 290 atoms): 188 to 196 s each on one H100.", "PBEsol transmission in our DFT code (289 atoms): 195 s on one H100.", "LAK transmission in our DFT code (289 atoms): 257 s on one H100.", "PBEsol+SOC transmission in our DFT code (289 atoms): 1,197 s on one H100."]}